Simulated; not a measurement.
{"formula": "BaSrNi4V4O16", "space_group": "I-4c2", "property": "orbital make-up of the electronic states", "method": {"name": "r²SCAN+U (U = 2.4 eV on Ni and 1 eV on V), with Löwdin's projections of the states", "program": "our DFT code", "known_error": "In our tests on eleven compounds of Cr to Ni, VASP's U, which acts on other orbitals than our DFT code's, gave the d states 1 to 9 points more of the valence edge, in one made the lowest empty state another band's, and moved the d states' centre up by up to 0.4 eV and the anion's p down by up to 0.6 in the five where those were compared, while another choice of orbitals often changes a share by 10 to 60% of itself."}, "notes": ["Our DFT code projects the states on free atoms' orbitals, made orthogonal by Löwdin's method, and our own script averages over energy, so counts and shares are approximate.", "A shell's centre is the mean energy of the middle 80% of its filled states, over all its element's atoms, and its marks are the means around their 10% and 90% points. Its count includes its share of the bonds, so a formally empty shell has one too.", "What a shell has below the lowest energy that is counted, as in the 2s bands of N, O and F, is left out, so its count can be short.", "Energies are from the valence-band top, and states are counted down to −12 eV, or −17 for Ba 5p. A shell may have gaps between its marks, so its centre is a mean and needn't be a level. Weight in a distant band can pull a mark far out, and the centre too.", "The U lowers the filled states of the shell that it acts on and raises the empty ones, so these figures depend on its size.", "The shares of the highest filled and the lowest empty state are means over any states that are degenerate with them. Those within 0.3 eV can differ, since a flatter band nearby can outweigh that state.", "The rest of the states lies in shells that aren't named, such as most elements' outer s, or in no orbital, as between the atoms. Most metals' empty p shells aren't projected on, so their neighbours' counts and shares take in part of that weight.", "The empty d shells of Ba and Sr are projected on for the shares, and not for the counts.", "The d shells of Ba and Sr are wide enough to take in part of the neighbours' states, so their weight in the filled states can be too high.", "These states are calculated without spin–orbit coupling, which would split Ba 5p.", "The remaining notes are on the crystal's structure and ground state.", "In our tests on oxides of divalent Mn or Ni, the gap in r²SCAN with a U was mostly too narrow, by up to 1.8 eV.", "r²SCAN+U can choose the wrong magnetic order, or give one to a crystal that really has none."], "structure": {"cell": {"a": 12.274, "c": 8.327}, "sites": [["Ba", "4b", 0, 0, 0], ["Sr", "4c", 0, 0.5, 0.25], ["Ni", "8e", 0.169, 0.169, 0.25], ["Ni", "8h", 0.168, 0.668, 0], ["V", "16i", 0.0798, 0.2524, 0.8744], ["O", "16i", 0.0023, 0.342, 0.472], ["O", "16i", 0.0029, 0.1645, 0.2748], ["O", "16i", 0.1592, 0.327, 0.7415], ["O", "16i", 0.1591, 0.1766, 0.0068]], "relaxed_in": "r²SCAN+U (U = 2.4 eV on Ni and 1 eV on V)", "starting_structure": "a calculated one from the Materials Project"}, "values": {"filled_shells": {"Ba 5p": {"electrons_per_atom": 5.9, "centre_eV": -10.31, "lower_mark_eV": -10.4, "upper_mark_eV": -9.1}, "Ni 3d": {"electrons_per_atom": 8.2, "centre_eV": -2.34, "lower_mark_eV": -4.9, "upper_mark_eV": -0.5}, "V 3d": {"electrons_per_atom": 2.9, "centre_eV": -3.28, "lower_mark_eV": -4.8, "upper_mark_eV": -1.4}, "O 2p": {"electrons_per_atom": 5.0, "centre_eV": -2.49, "lower_mark_eV": -4.6, "upper_mark_eV": -0.6}}, "shares_within_0.3_eV_of_the_valence_band_top_percent": {"O 2p": 67, "Ni 3d": 26, "V 3d": 4, "the rest": 3}, "shares_within_0.3_eV_of_the_conduction_band_bottom_percent": {"V 3d": 59, "Ni 3d": 20, "O 2p": 15, "Ba 5d": 1, "Sr 4d": 1, "the rest": 5}, "shares_of_the_highest_filled_state_percent": {"O 2p": 70, "Ni 3d": 24, "V 3d": 3, "the rest": 3}, "shares_of_the_lowest_empty_state_percent": {"V 3d": 61, "Ni 3d": 20, "O 2p": 13, "the rest": 5}}, "ground_state": {"method": "r²SCAN+U", "program": "our DFT code", "energy_above_hull_meV_per_atom": 0, "magnetic_order": "antiferromagnetic"}, "notes_on_the_results": {"notes": ["The highest energy at which Ba 5p holds most of the states is −10.10 eV, and the next band begins 4.75 eV above that."]}, "run_times": {"this_property": ["Our DFT code, r²SCAN+U single point with density of states, 2 runs (52 atoms, 4×4×4 k-mesh, 8×8×8 k-mesh for the density of states, spin-polarised): 26 to 28 min each on 16 vCPUs (Intel Xeon).", "Of these, the runs added for the analysis of the shells (methods run: r²SCAN+U) used 7.6 vCPU-hours.", "Of these, the runs added for the analysis of the band edges (methods run: r²SCAN+U) used 6.8 vCPU-hours.", "A calculation may also rest on runs that weren't added for it."]}}